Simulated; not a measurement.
{"formula": "Hg2Tl7", "space_group": "P-3m1", "property": "Bader charges", "method": {"name": "r²SCAN, with Bader's analysis of the density", "program": "our DFT code", "known_error": "In our tests on over 100 crystals, our DFT code's and VASP's mean charges of an element differed by 0.01 e in the median, and by about 0.3 e at most, in perchlorates, where our DFT code's match a calculation with all the electrons."}, "notes": ["Sites are numbered by element in the order of the structure's list, and are given only where an element's atoms differ by 0.05 e or more.", "A Bader charge is not an oxidation state: in a salt it's usually smaller, and in an alloy it also counts how the atoms share the space.", "Our own script averages the atoms' charges, and gives any maximum of the density on a bond between two like atoms of a non-metal or metalloid to those atoms.", "Electrons between the atoms, as in an electride, count as an atom's unless the density has a maximum there.", "The values leave out spin–orbit coupling."], "structure": {"cell": {"a": 5.515, "c": 10.035}, "sites": [["Hg", "2d", "1/3", "2/3", 0.164], ["Tl", "1a", 0, 0, 0], ["Tl", "2c", 0, 0, 0.3318], ["Tl", "2d", "1/3", "2/3", 0.4838], ["Tl", "2d", "1/3", "2/3", 0.8356]], "relaxed_in": "r²SCAN", "starting_structure": "a calculated one from the Alexandria database"}, "values": {"mean_charges_e": {"Hg": -0.3, "Tl": 0.09}, "charges_of_unlike_sites_e": {"Tl1": 0.14, "Tl2": 0.08, "Tl3": 0.01, "Tl4": 0.15}, "mean_basin_volumes_Å3": {"Hg": 29.3, "Tl": 29.4}}, "ground_state": {"method": "r²SCAN", "program": "our DFT code", "energy_above_hull_meV_per_atom": 6, "magnetic_order": "none"}, "run_times": {"this_property": ["Our DFT code, r²SCAN single point with Bader charges (9 atoms, 405 k-points): 39 s on 4 vCPUs (Intel Xeon)."]}}